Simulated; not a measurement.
{"formula": "YMgScSe4", "space_group": "Imma", "property": "surface energy and band edges", "of": {"face": "(0 0 1)", "terminations": ["half a plane of Mg, with 2 Se at 1.31 Å beneath it as cut", "half a plane of Mg, with Sc2Se4 at 1.40 Å beneath it as cut"]}, "method": {"name": "r²SCAN+rVV10 on a slab, with HSE06 for the band edges that are marked so", "program": "dft", "known_error": "In our tests on ten faces, ionisation energies were on average 0.4 eV off in HSE06 and 0.8 in r²SCAN, and up to 1.1 and 1.7 too low (MgO), and seven faces' affinities 0.3 and 0.4 eV off on average, and up to 0.9 and 1.2; the surface energy is untested."}, "notes": ["The cut leaves half of one plane on each side, and a face that ends in a whole plane can have very different values.", "The cut breaks 3.1 Mg–Se (2.56 to 2.59 Å), 3.1 Sc–Se (2.71 Å) and 3.1 Y–Se (2.84 Å) bonds per nm², for the two new faces together.", "The slab's two sides differ, so its energy and stress are their means, and any pair of numbers is in the order of the terminations.", "The slab is bare and stoichiometric. A learned potential (PET-OMat) chose its cut and starting positions, from which r²SCAN+rVV10 relaxed it, with its middle held. A reconstruction may have been missed.", "The remaining notes are on the crystal's structure and ground state.", "The gap in r²SCAN+rVV10 is typically 20 to 30% too narrow, by our tests."], "caution": "Some of these results are doubtful; see the notes after them.", "values": {"mean_surface_energy_J_per_m2": 0.63, "ionisation_energy_eV": [5.49, 6.06], "electron_affinity_eV": [3.9, 4.47], "ionisation_energy_hse06_eV": [5.73, 6.3], "electron_affinity_hse06_eV": [3.67, 4.23], "mean_tensile_surface_stress_averaged_over_directions_N_per_m": 0.9, "outer_atoms_move_out_from_slab_middle_A": [{"Mg": -1.76}, {"Mg": -1.43}]}, "structure": {"cell": {"a": 7.972, "b": 8.092, "c": 11.37}, "sites": [["Y", "4a", 0, 0, 0], ["Mg", "4e", 0, 0.25, 0.6267], ["Sc", "4c", 0.25, 0.25, 0.25], ["Se", "8h", 0, 0.0191, 0.2497], ["Se", "8i", 0.2468, 0.25, 0.0117]], "relaxed_in": "r²SCAN+rVV10", "starting_structure": "a calculated one from the Alexandria database", "slab": {"atoms": 84, "thickness_A": 17.1, "surface_cell": {"a": 8.09, "b": 15.94, "gamma": 90.0}}}, "ground_state": {"method": "r²SCAN+rVV10", "program": "dft", "energy_above_hull_meV_per_atom": 13, "magnetic_order": "none"}, "notes_on_the_results": {"notes": ["Relaxing forms new Mg–Se bonds of 2.57 Å in place of severed ones.", "It moves Mg atoms by up to 2.8 Å, so the values are of a face that has rearranged, and may no longer end as it was cut."]}, "run_times": {"this_property": ["The learned potential PET-OMat, first guess at the structure, which DFT may not use (14 atoms): 8 s on 4 vCPUs (AMD EPYC).", "The learned potential PET-OMat, screening and relaxations of candidate slabs, 3 runs (at most 128 atoms): from 53 s (1 face) to 7.1 min (12 faces) on 16 vCPUs (AMD EPYC), summing to 9.0 min.", "r²SCAN+rVV10 single point, 18 runs: from 10 s (28 atoms, 30 k-points) to 5.4 min (84 atoms, 28 k-points, cell with vacuum) on 16 vCPUs (AMD EPYC), summing to 22 min.", "r²SCAN+rVV10 relaxation in a fixed cell, 6 runs (cell with vacuum): from 40 s (56 atoms, 2 k-points, 5 steps) to 2.3 min (84 atoms, 4 k-points, 7 steps) on 16 vCPUs (AMD EPYC), summing to 7.7 min.", "r²SCAN+rVV10 single point with band energies, 3 runs (84 atoms, 6 k-points, bands at 17 k-points, cell with vacuum): 2.0 to 4.2 min each on 16 vCPUs (AMD EPYC), summing to 9.8 min.", "r²SCAN+rVV10 single point with band energies (14 atoms, 3×3×3 k-mesh, bands at 1 k-point): 10 s on 4 vCPUs (AMD EPYC).", "HSE06 single point, 4 runs: from 18 s (14 atoms, 3×3×3 k-mesh) to 1.8 min (56 atoms, 2 k-points, cell with vacuum) on 16 vCPUs (AMD EPYC), summing to 5.1 min.", "Together these used 14 vCPU-hours.", "These runs were for 3 cuts of its faces together."]}}